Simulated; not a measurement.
{"formula": "V6O5F19", "space_group": "Cm", "property": "electronic permittivity and Born charges", "method": {"name": "HSE06 perturbation theory, with the ions held, on the structure from r²SCAN+U+rVV10 (U = 1 eV on V), in its magnetic order and averaged over that order's domains", "program": "dft", "known_error": "In our tests of HSE06 on 15 magnetic insulators, beside four in which it gave no value or didn't finish, the electronic permittivity was typically 6% from the measured one, and no crystal's mean error was much over 10%, except in two compounds of Eu, whose values were 20 and 51% too high, but no tested crystal was made of layers or chains."}, "notes": ["The indices and the reflectance, at normal incidence, hold well below the gap and above the vibrations, and the polarisability is by Clausius and Mossotti's relation. A single permittivity is a mean over directions, and the single index and the reflectance follow from the mean electronic permittivity. The principal indices are listed lowest first, and the birefringence is their spread.", "Tensors have x along a and y in the plane of a and b, and a Born tensor is that of the atom at its site's listed position, with a row for each direction of the field. An element's sites are numbered in the structure's order.", "The structure's stability wasn't tested in HSE06.", "The remaining notes are on the crystal's structure and ground state.", "In our tests on five chlorides and bromides, the gap in r²SCAN with a U was up to 1.5 eV too narrow. We have tested no fluoride, whose gap may be several eV too narrow.", "r²SCAN+U+rVV10 can choose the wrong magnetic order, or give one to a crystal that really has none.", "A U can give moments to a compound with one d electron that really has none, as it does the metal SrVO₃, and VO₂, whose ions really pair."], "structure": {"cell": {"a": 5.469, "b": 23.8, "c": 5.479, "beta": 91.06}, "sites": [["V", "2a", 0, 0, 0], ["V", "2a", 0.4745, 0, 0.5254], ["V", "4b", 0.0445, 0.1667, 0.544], ["V", "4b", 0.4935, 0.1667, 0.0471], ["O", "2a", 0.269, 0, 0.7275], ["O", "4b", 0.2508, 0.1664, 0.7552], ["O", "4b", 0.2924, 0.1665, 0.2548], ["F", "2a", 0.2608, 0, 0.2423], ["F", "2a", 0.751, 0, 0.7349], ["F", "2a", 0.7695, 0, 0.2287], ["F", "4b", 0.0175, 0.2631, 0.962], ["F", "4b", 0.0215, 0.4035, 0.964], ["F", "4b", 0.0228, 0.072, 0.9634], ["F", "4b", 0.0236, 0.0964, 0.4597], ["F", "4b", 0.0238, 0.4292, 0.4678], ["F", "4b", 0.028, 0.2371, 0.4603], ["F", "4b", 0.2729, 0.3328, 0.2145], ["F", "4b", 0.2729, 0.333, 0.7098]], "relaxed_in": "r²SCAN+U+rVV10 (U = 1 eV on V)", "starting_structure": "a calculated one from the Materials Project"}, "values": {"electronic_permittivity": 2.96, "refractive_index": 1.72, "principal_refractive_indices": [1.677, 1.728, 1.752], "birefringence": 0.075, "reflectance_below_the_gap": 0.07, "electronic_polarisability_Å3_per_formula_unit": 33.6, "electronic_permittivity_tensor": [[3.04, 0, -0.04], [0, 2.81, 0], [-0.04, 0, 3.02]], "born_charges_e": [{"site": "V1", "mean": 4.83, "tensor": [[4.8, 0, 0.01], [0, 4.9, 0], [-0.03, 0, 4.8]]}, {"site": "V2", "mean": 4.72, "tensor": [[4.83, 0, 0.28], [0, 4.49, 0], [0.27, 0, 4.83]]}, {"site": "V3", "mean": 4.79, "tensor": [[5.27, -0.04, -0.07], [0, 4.41, -0.01], [-0.32, -0.03, 4.7]]}, {"site": "V4", "mean": 4.77, "tensor": [[5.21, 0.01, 0.28], [0.01, 4.38, 0], [0.55, 0, 4.7]]}, {"site": "O1", "mean": -1.35, "tensor": [[-1.86, 0, 1.31], [0, -0.38, 0], [1.29, 0, -1.82]]}, {"site": "O2", "mean": -1.59, "tensor": [[-1.94, 0.01, -1.53], [0.01, -0.43, 0.01], [-1.64, 0, -2.39]]}, {"site": "O3", "mean": -1.52, "tensor": [[-1.92, -0.01, 1.43], [-0.01, -0.42, 0.01], [1.54, 0, -2.23]]}, {"site": "F1", "mean": -1.4, "tensor": [[-1.52, 0, -1.24], [0, -0.5, 0], [-1.44, 0, -2.17]]}, {"site": "F2", "mean": -1.4, "tensor": [[-2.16, 0, -1.46], [0, -0.49, 0], [-1.22, 0, -1.54]]}, {"site": "F3", "mean": -1.31, "tensor": [[-1.74, 0, 1.13], [0, -0.5, 0], [1.15, 0, -1.68]]}, {"site": "F4", "mean": -1.0, "tensor": [[-0.58, 0.3, -0.02], [0.17, -1.76, -0.38], [-0.1, -0.45, -0.68]]}, {"site": "F5", "mean": -1.0, "tensor": [[-0.58, -0.33, -0.02], [-0.16, -1.74, 0.37], [-0.1, 0.43, -0.67]]}, {"site": "F6", "mean": -1.07, "tensor": [[-0.61, -0.06, 0.01], [-0.11, -1.98, 0.18], [0.02, 0.16, -0.63]]}, {"site": "F7", "mean": -0.99, "tensor": [[-0.56, -0.21, 0.02], [-0.1, -1.75, -0.35], [0.1, -0.43, -0.66]]}, {"site": "F8", "mean": -0.98, "tensor": [[-0.56, 0.32, -0.03], [0.23, -1.8, -0.29], [-0.04, -0.42, -0.59]]}, {"site": "F9", "mean": -1.0, "tensor": [[-0.56, 0.25, 0.01], [0.12, -1.77, 0.38], [0.09, 0.48, -0.67]]}, {"site": "F10", "mean": -1.26, "tensor": [[-2.21, 0.01, -1.2], [0.01, -0.46, 0.01], [-0.96, 0.01, -1.11]]}, {"site": "F11", "mean": -1.19, "tensor": [[-2.14, -0.01, 1.1], [0, -0.45, 0], [0.84, 0, -0.98]]}]}, "ground_state": {"method": "r²SCAN+U+rVV10", "program": "dft", "energy_above_hull_meV_per_atom": 15, "magnetic_order": "antiferromagnetic"}, "notes_on_the_results": {"notes": ["Light that passes straight through the layers has indices of 1.728 and 1.752, which differ by 0.024.", "The remaining notes are on the crystal's structure and ground state.", "The crystal's relaxation began in space group P1 with 30 atoms in the primitive cell, and ended within 0.03 Å of the higher symmetry of space group Cm."]}, "run_times": {"this_property": ["HSE06 single point (60 atoms, 8 k-points, spin-polarised): 34 min on 16 vCPUs (Intel Xeon).", "HSE06 DFPT permittivity and Born charges with their ground state (60 atoms, 8 k-points, further k-points of its own for the field's response, spin-polarised): 65 min on 32 vCPUs (Intel Xeon).", "Together these used 44 vCPU-hours."]}}